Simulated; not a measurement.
{"subject": "A step of wet etching: the Si–N bond of Si(NHSiH₃)₃–NH₂, attacked in water by water, helped by H₂PO₄⁻, with 3 further water molecules", "context": "The cluster is a free molecule that stands for one site of silicon nitride, with no lattice to hold it. The etchant is met in phosphate buffers. Clusters and etchants are crossed systematically, so this needn't be a workable etch, and one step's rate isn't a film's etch rate.", "cluster_smiles": "[SiH3]N[Si:1](N[SiH3])(N[SiH3])[NH2:2]", "etchant_smiles": "[OH2:3].[O-]P(O)(O)=O", "numbered_atoms": "1 is the centre, 2 leaves it, and 3 or an atom like it attacks. Protons on N, O, S and halogens are free to move, so the names are of the starting forms.", "total_charge": -1, "method": {"search": "A learned potential (OrbMol-v2), with a correction for the solvent that we fitted to DFT, searched at random for the complexes, intermediates and saddles, with protons passing directly or by way of the other molecules. It kept only paths on which the named etchant breaks the named bond, though a water may bind the centre too, and which leave the cluster's other bonds whole. So an attack by another of the molecules, on another bond or on a capping group may be faster. Most of that search ran on a quicker network that we taught to copy the potential, which then refined the lowest. All structures are closed shells, so no path by way of radicals, or of the solid's own electrons and holes, was searched.", "structures_and_vibrations": "B3LYP-D4 in PySCF, in a C-PCM continuum of water with SMD's radii (but at least 2 Å for metals), then converged the lowest candidates, followed each saddle downhill to both its ends by relaxations in short steps, and gave the vibrations, by differences of its forces. Its basis is def2-SVP on H to F, and def2-TZVP on heavier atoms without the main groups' f functions, with diffuse functions on N, chalcogens and halogens. Every structure, vibration and energy here is from DFT or beyond. ", "energies": "Final energies are single points by PySCF, in the def2-TZVPD basis with density fitting, in SMD's continuum of water at 25 °C, with SMD18's radii for Br and I and at least 2 Å for each metal. Elements past Kr have def2's scalar-relativistic core potentials, and there is no other relativity, no spin–orbit coupling and no counterpoise correction. The second continuum is C-PCM, with 1.2 times the van der Waals radii (1.32 Å for H, and at least 2.4 Å for metals) and no surface tensions. The values in a vacuum are on the same structures. There most ions with two or more negative charges don't bind their last electrons, which only the basis holds in. CCSD(T) is a composite estimate of its basis limit in a vacuum, with ωB97M-V's solvation energy added: Hartree–Fock in quadruple zeta, MP2's correlation extrapolated from triple and quadruple zeta (both by PySCF), and Psi4's DLPNO-CCSD(T) less its local MP2 in triple zeta, with its normal cut-offs, but for a tight one on pairs and looser ones on triples. The bases are jun-cc-pV(n+d)Z for H, B to F and Al to Cl, cc-pwCVnZ for the d block, and aug-cc-pwCVnZ less its highest diffuse shell for the heavier p block, with core potentials from Cu on. The d block's outer cores and the heavier p block's d shells are correlated, and other cores are frozen. On 14 small reactions of ours, the local approximation was 0.014 eV (0.6% of their mean size) from canonical CCSD(T) on average, and at most 0.04 eV (3%), and bound every complex a little too weakly.", "charges_and_bond_orders": "Charges, Wiberg's bond orders (both in intrinsic atomic orbitals) and frontier levels are ωB97M-V's in SMD. Atoms are numbered by their lines in that point's own structure, and angles are in degrees.", "free_energies": "A free energy adds to each method's energy the zero-point and thermal terms of a rigid rotor and harmonic oscillator, with Grimme's free-rotor entropy for soft modes, at 1 mol/L. Each state is the lowest arrangement that was found for it, with no symmetry number or entropy of conformers, so values are for one bond. Changes of conformer and of hydrogen bonds, the moves of protons away from an intermediate's centre or within the reactants' and products' complexes, and a metal's uptake of water are all taken to be fast.", "barriers_and_rates": "The barrier is the largest rise in free energy along the path, from the separate reactants, their complex, or any intermediate that is reached before that rise's top. B3LYP-D4, with estimated thermal terms, judges which minima off the path are so reached. But where such a minimum seemed deep enough to raise the barrier, and its way in lay within about 30 kJ/mol of that top, ωB97M-V at 25 °C settles it for all methods. Every method's barrier is along the path that is lowest by ωB97M-V, which needn't be its own lowest. Rates are Eyring's, with no tunnelling or recrossing. The continuum is that of pure water at 25 °C at every temperature, which is a rough stand-in for a hot or concentrated bath, and its own entropy is counted in the energy. Bringing molecules together costs a gas's entropy here, so a barrier from the separate reactants probably grows too fast with temperature, by roughly 15 kJ/mol in 100 K, and these rates give no reliable activation energy. One sort of minimum off the path doesn't count towards the barrier: one with another of the molecules on its centre, if breaking the named bond from there was found to be clearly easier than returning to the path."}, "known_errors": "These calculations missed their check against measurements, in every method. On 31 measured rates of molecules in water, ωB97M-V's barriers are 13 kJ/mol (17%) off on average, which is over a hundredfold in rate. It orders 49 of 53 clearly different pairs of molecules' rates rightly, but its differences are about as far off as the measured ones are large. Against 19 etch rates of Si, Ge and their compounds, each taken as one site's barrier, it's 27 kJ/mol (30%) off, and orders only 16 of 21 clear pairs rightly, so it doesn't predict selectivities. Its 22 activation energies are 30 kJ/mol (51%) too low on average. No molecule tested an oxidation, fluoride's attack on Si, or any bond of Si or Ge but Si–O, and nothing tested HfO₂, ZrO₂, a low-k film or any III–V compound but AlN. For Si–N bonds, ωB97M-V's barriers are 38 kJ/mol (40%) too low on average against six etch rates of silicon nitride, and they wrongly make it faster than silica in dilute HF. Water's own path also runs in such a bath, so a barrier above water's doesn't mean that this etchant slows the step. In our own tests, three new searches in place of the one, with an earlier and less thorough way of following them up, moved 102 barriers by 4 kJ/mol (6%) on average, 13 of them by over 10, and by at most 26. Converging and vibrating the structures again in a triple-zeta basis on every atom moved 21 smaller cases' barriers by 1.2 kJ/mol (1.4%) on average, and by at most 4. The forces leave out the grid's response. Adding it, on a finer grid, moved 34 structures' free energies by 0.3 kJ/mol on average (0.4% of a typical barrier), and by at most 3.", "separate_reactants": {"about": "The zero of every level is the cluster alone at 1 mol/L, and the etchant together with its waters at 1 mol/L, each in the continuum.", "cluster": {"centre": "Si2", "centre's_charge": 1.76, "centre's_neighbours": [{"atoms": "Si2–N1", "group": "NH₂, which leaves", "length_ang": 1.716, "bond_order": 0.82, "charge": -1.05, "hydrogen_bonds_accepted": 0}, {"atoms": "Si2–N3", "group": "NH(Si)", "length_ang": 1.729, "bond_order": 0.73, "charge": -1.2, "hydrogen_bonds_accepted": 0, "angle_from_the_leaving_atom": 116}, {"atoms": "Si2–N5", "group": "NH(Si)", "length_ang": 1.72, "bond_order": 0.76, "charge": -1.19, "hydrogen_bonds_accepted": 0, "angle_from_the_leaving_atom": 109}, {"atoms": "Si2–N7", "group": "NH(Si)", "length_ang": 1.724, "bond_order": 0.75, "charge": -1.2, "hydrogen_bonds_accepted": 0, "angle_from_the_leaving_atom": 110}], "highest_filled_eV": -9.426, "lowest_empty_eV": 0.859}, "etchant_with_its_waters": {"molecules": "H₂PO₄⁻ + 4 H₂O", "highest_filled_eV": -10.223}}, "mechanism": "associative: the centre takes a new group, and the bond breaks afterwards", "lowest_path_found": [{"point": "the reactants' complex", "molecules": "Si₄H₁₅N₄⁺ + HPO₄²⁻ + 4 H₂O", "free_energy_at_25_C_kJ_per_mol": {"ωB97M-V": 18.3, "PBE0-D3(BJ)": 5.9, "r²SCAN-D4": 8.2, "LC-ωPBE-D3(BJ)": 11.7, "ωB97M-V in C-PCM": 29.6}, "energy_without_thermal_terms_by_ωB97M-V_kJ_per_mol": -44.8, "centre": "Si3", "centre's_charge": 1.76, "centre's_neighbours": [{"atoms": "Si3–N8", "group": "NH₃, which leaves", "length_ang": 1.82, "bond_order": 0.58, "charge": -0.81, "hydrogen_bonds_accepted": 0}, {"atoms": "Si3–N2", "group": "NH(Si)", "length_ang": 1.703, "bond_order": 0.81, "charge": -1.19, "hydrogen_bonds_accepted": 0, "angle_from_the_leaving_atom": 102}, {"atoms": "Si3–N4", "group": "NH(Si)", "length_ang": 1.7, "bond_order": 0.82, "charge": -1.19, "hydrogen_bonds_accepted": 0, "angle_from_the_leaving_atom": 106}, {"atoms": "Si3–N6", "group": "NH(Si)", "length_ang": 1.702, "bond_order": 0.82, "charge": -1.18, "hydrogen_bonds_accepted": 0, "angle_from_the_leaving_atom": 110}]}, {"point": "saddle 1", "what": "Between the two ends of its descents, Si3–O17 forms and H40 moves from O17 to O10.", "unstable_mode_per_cm": "609i", "that_mode_mostly_changes": ["O10–H40", "O17–H40"], "free_energy_at_25_C_kJ_per_mol": {"ωB97M-V": 47.0, "PBE0-D3(BJ)": 37.8, "r²SCAN-D4": 33.2, "LC-ωPBE-D3(BJ)": 39.5, "ωB97M-V in C-PCM": 52.9}, "energy_without_thermal_terms_by_ωB97M-V_kJ_per_mol": -20.6, "centre": "Si3", "centre's_charge": 1.71, "centre's_neighbours": [{"atoms": "Si3–N8", "group": "NH₃, which leaves", "length_ang": 1.88, "bond_order": 0.52, "charge": -0.78, "hydrogen_bonds_accepted": 0}, {"atoms": "Si3–N2", "group": "NH(Si)", "length_ang": 1.728, "bond_order": 0.79, "charge": -1.17, "hydrogen_bonds_accepted": 0, "angle_from_the_leaving_atom": 115}, {"atoms": "Si3–N4", "group": "NH(Si)", "length_ang": 1.794, "bond_order": 0.66, "charge": -1.18, "hydrogen_bonds_accepted": 0, "angle_from_the_leaving_atom": 94}, {"atoms": "Si3–N6", "group": "NH(Si)", "length_ang": 1.732, "bond_order": 0.78, "charge": -1.16, "hydrogen_bonds_accepted": 0, "angle_from_the_leaving_atom": 114}, {"atoms": "Si3–O17", "group": "OH₂", "length_ang": 1.979, "bond_order": 0.37, "charge": -0.77, "hydrogen_bonds_accepted": 0, "angle_from_the_leaving_atom": 80}], "other_changing_bonds": [{"atoms": "O10–H40", "length_ang": 1.235, "bond_order": 0.4}, {"atoms": "O17–H40", "length_ang": 1.184, "bond_order": 0.45}]}, {"point": "intermediate 1", "what": "an adduct", "molecules": "Si₄H₁₆N₄O + H₂PO₄⁻ + 3 H₂O", "free_energy_at_25_C_kJ_per_mol": {"ωB97M-V": 6.8, "PBE0-D3(BJ)": 4.4, "r²SCAN-D4": 0.9, "LC-ωPBE-D3(BJ)": 3.3, "ωB97M-V in C-PCM": 7.5}, "energy_without_thermal_terms_by_ωB97M-V_kJ_per_mol": -68.2, "centre": "Si3", "centre's_charge": 1.71, "centre's_neighbours": [{"atoms": "Si3–N8", "group": "NH₃, which leaves", "length_ang": 2.113, "bond_order": 0.36, "charge": -0.77, "hydrogen_bonds_accepted": 0}, {"atoms": "Si3–N2", "group": "NH(Si)", "length_ang": 1.772, "bond_order": 0.7, "charge": -1.15, "hydrogen_bonds_accepted": 1, "angle_from_the_leaving_atom": 85}, {"atoms": "Si3–N4", "group": "NH(Si)", "length_ang": 1.796, "bond_order": 0.62, "charge": -1.17, "hydrogen_bonds_accepted": 0, "angle_from_the_leaving_atom": 177}, {"atoms": "Si3–N6", "group": "NH(Si)", "length_ang": 1.737, "bond_order": 0.77, "charge": -1.17, "hydrogen_bonds_accepted": 0, "angle_from_the_leaving_atom": 86}, {"atoms": "Si3–O9", "group": "OH", "length_ang": 1.692, "bond_order": 0.66, "charge": -0.87, "hydrogen_bonds_accepted": 1, "angle_from_the_leaving_atom": 86}]}, {"point": "saddle 2", "what": "Between the two ends of its descents, Si3–N8 breaks.", "unstable_mode_per_cm": "104i", "that_mode_mostly_changes": ["Si3–N8"], "free_energy_at_25_C_kJ_per_mol": {"ωB97M-V": 6.3, "PBE0-D3(BJ)": 7.8, "r²SCAN-D4": 2.9, "LC-ωPBE-D3(BJ)": 6.9, "ωB97M-V in C-PCM": 5.0}, "energy_without_thermal_terms_by_ωB97M-V_kJ_per_mol": -60.1, "note": "By ωB97M-V, with the thermal terms, it lies under a neighbouring minimum, and so is no barrier from that side.", "centre": "Si3", "centre's_charge": 1.74, "centre's_neighbours": [{"atoms": "Si3–N8", "group": "NH₃, which leaves", "length_ang": 2.545, "bond_order": 0.18, "charge": -0.82, "hydrogen_bonds_accepted": 0}, {"atoms": "Si3–N2", "group": "NH(Si)", "length_ang": 1.751, "bond_order": 0.72, "charge": -1.16, "hydrogen_bonds_accepted": 1, "angle_from_the_leaving_atom": 79}, {"atoms": "Si3–N4", "group": "NH(Si)", "length_ang": 1.754, "bond_order": 0.69, "charge": -1.18, "hydrogen_bonds_accepted": 0, "angle_from_the_leaving_atom": 177}, {"atoms": "Si3–N6", "group": "NH(Si)", "length_ang": 1.719, "bond_order": 0.79, "charge": -1.17, "hydrogen_bonds_accepted": 0, "angle_from_the_leaving_atom": 81}, {"atoms": "Si3–O9", "group": "OH", "length_ang": 1.666, "bond_order": 0.7, "charge": -0.87, "hydrogen_bonds_accepted": 1, "angle_from_the_leaving_atom": 81}]}, {"point": "the products' complex", "molecules": "Si₄H₁₃N₃O + HPO₄²⁻ + NH₄⁺ + 3 H₂O", "free_energy_at_25_C_kJ_per_mol": {"ωB97M-V": -48.1, "PBE0-D3(BJ)": -55.6, "r²SCAN-D4": -60.4, "LC-ωPBE-D3(BJ)": -54.2, "ωB97M-V in C-PCM": -40.8}, "energy_without_thermal_terms_by_ωB97M-V_kJ_per_mol": -110.0, "centre": "Si3", "centre's_charge": 1.78, "centre's_neighbours": [{"atoms": "Si3–N8", "group": "NH₄, which leaves", "length_ang": 7.108, "bond_order": 0, "charge": -0.63, "hydrogen_bonds_accepted": 0}, {"atoms": "Si3–N2", "group": "NH(Si)", "length_ang": 1.739, "bond_order": 0.73, "charge": -1.18, "hydrogen_bonds_accepted": 1}, {"atoms": "Si3–N4", "group": "NH(Si)", "length_ang": 1.713, "bond_order": 0.76, "charge": -1.21, "hydrogen_bonds_accepted": 0}, {"atoms": "Si3–N6", "group": "NH(Si)", "length_ang": 1.715, "bond_order": 0.77, "charge": -1.19, "hydrogen_bonds_accepted": 0}, {"atoms": "Si3–O15", "group": "OH", "length_ang": 1.641, "bond_order": 0.77, "charge": -0.93, "hydrogen_bonds_accepted": 0}]}], "barrier": {"at_25_C_kJ_per_mol": {"ωB97M-V": 47.0, "PBE0-D3(BJ)": 37.8, "r²SCAN-D4": 33.2, "LC-ωPBE-D3(BJ)": 39.5, "ωB97M-V in C-PCM": 52.9}, "range_over_the_methods_kJ_per_mol": 19.7, "that_range_as_percent_of_ωB97M-V's_barrier": 42, "by_ωB97M-V_it_runs": "from the separate reactants to saddle 1", "its_parts_by_ωB97M-V_kJ_per_mol": {"energy_in_a_vacuum": -53.7, "the_continuum": 33.1, "zero_point_energy": 8.1, "thermal_enthalpy": -3.6, "minus_T_times_entropy": 63.1}, "the_same_rise_by_the_structures'_B3LYP-D4_kJ_per_mol": 51.5}, "rates": [{"celsius": 25, "barrier_by_ωB97M-V_kJ_per_mol": 47.0, "log10_of_the_rate_per_second_with_1_mol_per_L_of_etchant": {"ωB97M-V": 4.6, "PBE0-D3(BJ)": 6.2, "r²SCAN-D4": 7.0, "LC-ωPBE-D3(BJ)": 5.9, "ωB97M-V in C-PCM": 3.5}, "log10_of_the_dilute_rate_constant_from_the_separate_reactants_by_ωB97M-V_L_per_mol_s": 4.6}, {"celsius": 80, "barrier_by_ωB97M-V_kJ_per_mol": 59.2, "log10_of_the_rate_per_second_with_1_mol_per_L_of_etchant": {"ωB97M-V": 4.1, "PBE0-D3(BJ)": 5.5, "r²SCAN-D4": 6.2, "LC-ωPBE-D3(BJ)": 5.2, "ωB97M-V in C-PCM": 3.2}}, {"celsius": 160, "barrier_by_ωB97M-V_kJ_per_mol": 77.1, "log10_of_the_rate_per_second_with_1_mol_per_L_of_etchant": {"ωB97M-V": 3.7, "PBE0-D3(BJ)": 4.8, "r²SCAN-D4": 5.3, "LC-ωPBE-D3(BJ)": 4.6, "ωB97M-V in C-PCM": 2.9}}], "another_path": {"mechanism": "associative: the centre takes a new group, and the bond breaks afterwards", "points": ["the reactants' complex", {"point": "saddle 3", "what": "Between the two ends of its descents, Si3–O17 forms.", "unstable_mode_per_cm": "86i", "that_mode_mostly_changes": ["Si3–O17"], "free_energy_at_25_C_kJ_per_mol": {"ωB97M-V": 54.8, "PBE0-D3(BJ)": 52.4, "r²SCAN-D4": 48.0, "LC-ωPBE-D3(BJ)": 50.7, "ωB97M-V in C-PCM": 70.7}, "energy_without_thermal_terms_by_ωB97M-V_kJ_per_mol": -23.0, "centre": "Si3", "centre's_charge": 1.72, "centre's_neighbours": [{"atoms": "Si3–N8", "group": "NH₃, which leaves", "length_ang": 1.929, "bond_order": 0.48, "charge": -0.76, "hydrogen_bonds_accepted": 0}, {"atoms": "Si3–N2", "group": "NH(Si)", "length_ang": 1.723, "bond_order": 0.79, "charge": -1.17, "hydrogen_bonds_accepted": 1, "angle_from_the_leaving_atom": 95}, {"atoms": "Si3–N4", "group": "NH(Si)", "length_ang": 1.704, "bond_order": 0.8, "charge": -1.2, "hydrogen_bonds_accepted": 0, "angle_from_the_leaving_atom": 98}, {"atoms": "Si3–N6", "group": "NH(Si)", "length_ang": 1.713, "bond_order": 0.82, "charge": -1.17, "hydrogen_bonds_accepted": 0, "angle_from_the_leaving_atom": 94}, {"atoms": "Si3–O17", "group": "OH₂", "length_ang": 2.289, "bond_order": 0.2, "charge": -0.73, "hydrogen_bonds_accepted": 0, "angle_from_the_leaving_atom": 176}]}, {"point": "intermediate 2", "what": "an adduct", "molecules": "Si₄H₁₇N₄O⁺ + HPO₄²⁻ + 3 H₂O", "free_energy_at_25_C_kJ_per_mol": {"ωB97M-V": 39.9, "PBE0-D3(BJ)": 34.7, "r²SCAN-D4": 30.2, "LC-ωPBE-D3(BJ)": 32.1, "ωB97M-V in C-PCM": 55.0}, "energy_without_thermal_terms_by_ωB97M-V_kJ_per_mol": -31.2, "centre": "Si3", "centre's_charge": 1.71, "centre's_neighbours": [{"atoms": "Si3–N8", "group": "NH₃, which leaves", "length_ang": 2.012, "bond_order": 0.42, "charge": -0.76, "hydrogen_bonds_accepted": 0}, {"atoms": "Si3–N2", "group": "NH(Si)", "length_ang": 1.752, "bond_order": 0.75, "charge": -1.15, "hydrogen_bonds_accepted": 1, "angle_from_the_leaving_atom": 91}, {"atoms": "Si3–N4", "group": "NH(Si)", "length_ang": 1.739, "bond_order": 0.74, "charge": -1.19, "hydrogen_bonds_accepted": 0, "angle_from_the_leaving_atom": 90}, {"atoms": "Si3–N6", "group": "NH(Si)", "length_ang": 1.728, "bond_order": 0.79, "charge": -1.17, "hydrogen_bonds_accepted": 0, "angle_from_the_leaving_atom": 89}, {"atoms": "Si3–O17", "group": "OH₂", "length_ang": 1.891, "bond_order": 0.42, "charge": -0.73, "hydrogen_bonds_accepted": 0, "angle_from_the_leaving_atom": 178}]}, {"point": "saddle 4", "what": "Between the two ends of its descents, H40 moves from O17 to O10.", "unstable_mode_per_cm": "451i", "that_mode_mostly_changes": ["O10–H40", "O17–H40"], "free_energy_at_25_C_kJ_per_mol": {"ωB97M-V": 34.1, "PBE0-D3(BJ)": 28.4, "r²SCAN-D4": 22.6, "LC-ωPBE-D3(BJ)": 26.2, "ωB97M-V in C-PCM": 46.7}, "energy_without_thermal_terms_by_ωB97M-V_kJ_per_mol": -32.0, "note": "By ωB97M-V, with the thermal terms, it lies under a neighbouring minimum, and so is no barrier from that side.", "centre": "Si3", "centre's_charge": 1.7, "centre's_neighbours": [{"atoms": "Si3–N8", "group": "NH₃, which leaves", "length_ang": 2.036, "bond_order": 0.4, "charge": -0.76, "hydrogen_bonds_accepted": 0}, {"atoms": "Si3–N2", "group": "NH(Si)", "length_ang": 1.757, "bond_order": 0.74, "charge": -1.15, "hydrogen_bonds_accepted": 1, "angle_from_the_leaving_atom": 90}, {"atoms": "Si3–N4", "group": "NH(Si)", "length_ang": 1.744, "bond_order": 0.73, "charge": -1.19, "hydrogen_bonds_accepted": 0, "angle_from_the_leaving_atom": 89}, {"atoms": "Si3–N6", "group": "NH(Si)", "length_ang": 1.73, "bond_order": 0.78, "charge": -1.17, "hydrogen_bonds_accepted": 0, "angle_from_the_leaving_atom": 88}, {"atoms": "Si3–O17", "group": "OH₂", "length_ang": 1.847, "bond_order": 0.46, "charge": -0.76, "hydrogen_bonds_accepted": 0, "angle_from_the_leaving_atom": 178}], "other_changing_bonds": [{"atoms": "O10–H40", "length_ang": 1.269, "bond_order": 0.37}, {"atoms": "O17–H40", "length_ang": 1.152, "bond_order": 0.47}]}, "intermediate 1", "saddle 2", "the products' complex"], "barrier_at_25_C_kJ_per_mol": {"ωB97M-V": 54.8, "PBE0-D3(BJ)": 52.4, "r²SCAN-D4": 48.0, "LC-ωPBE-D3(BJ)": 50.7, "ωB97M-V in C-PCM": 70.7}}, "other_minima": [{"point": "intermediate 3", "what": "an adduct", "molecules": "Si₄H₁₆PN₄O₄⁻ + 4 H₂O", "free_energy_at_25_C_kJ_per_mol": {"ωB97M-V": -12.5, "PBE0-D3(BJ)": -11.8, "r²SCAN-D4": -15.0, "LC-ωPBE-D3(BJ)": -18.8, "ωB97M-V in C-PCM": -1.7}, "energy_without_thermal_terms_by_ωB97M-V_kJ_per_mol": -88.5, "centre": "Si3", "centre's_charge": 1.7, "centre's_neighbours": [{"atoms": "Si3–N8", "group": "NH₃, which leaves", "length_ang": 2.08, "bond_order": 0.37, "charge": -0.77, "hydrogen_bonds_accepted": 0}, {"atoms": "Si3–N2", "group": "NH(Si)", "length_ang": 1.73, "bond_order": 0.77, "charge": -1.18, "hydrogen_bonds_accepted": 0, "angle_from_the_leaving_atom": 89}, {"atoms": "Si3–N4", "group": "NH(Si)", "length_ang": 1.763, "bond_order": 0.7, "charge": -1.16, "hydrogen_bonds_accepted": 1, "angle_from_the_leaving_atom": 87}, {"atoms": "Si3–N6", "group": "NH(Si)", "length_ang": 1.737, "bond_order": 0.76, "charge": -1.17, "hydrogen_bonds_accepted": 0, "angle_from_the_leaving_atom": 87}, {"atoms": "Si3–O13", "group": "O(P)", "length_ang": 1.788, "bond_order": 0.5, "charge": -0.97, "hydrogen_bonds_accepted": 0, "angle_from_the_leaving_atom": 175}]}, {"point": "intermediate 4", "what": "an adduct", "molecules": "Si₄H₁₆PN₄O₄⁻ + 4 H₂O", "free_energy_at_25_C_kJ_per_mol": {"ωB97M-V": 7.1, "PBE0-D3(BJ)": 3.5, "r²SCAN-D4": 3.8, "LC-ωPBE-D3(BJ)": -3.0, "ωB97M-V in C-PCM": 26.3}, "energy_without_thermal_terms_by_ωB97M-V_kJ_per_mol": -64.3, "centre": "Si3", "centre's_charge": 1.73, "centre's_neighbours": [{"atoms": "Si3–N8", "group": "NH₃, which leaves", "length_ang": 1.978, "bond_order": 0.45, "charge": -0.77, "hydrogen_bonds_accepted": 0}, {"atoms": "Si3–N2", "group": "NH(Si)", "length_ang": 1.73, "bond_order": 0.8, "charge": -1.16, "hydrogen_bonds_accepted": 0, "angle_from_the_leaving_atom": 91}, {"atoms": "Si3–N4", "group": "NH(Si)", "length_ang": 1.739, "bond_order": 0.73, "charge": -1.19, "hydrogen_bonds_accepted": 0, "angle_from_the_leaving_atom": 93}, {"atoms": "Si3–N6", "group": "NH₂(Si)", "length_ang": 2.01, "bond_order": 0.42, "charge": -0.94, "hydrogen_bonds_accepted": 0, "angle_from_the_leaving_atom": 175}, {"atoms": "Si3–O10", "group": "O(P)", "length_ang": 1.656, "bond_order": 0.69, "charge": -0.99, "hydrogen_bonds_accepted": 0, "angle_from_the_leaving_atom": 88}]}], "ways_into_side_wells": [{"from": "the reactants' complex", "to": "intermediate 3", "point": "saddle 5", "what": "Between the two ends of its descents, Si3–O10 forms.", "unstable_mode_per_cm": "72i", "that_mode_mostly_changes": ["Si3–O10"], "free_energy_at_25_C_kJ_per_mol": {"ωB97M-V": 33.2, "PBE0-D3(BJ)": 33.2, "r²SCAN-D4": 31.4, "LC-ωPBE-D3(BJ)": 30.3, "ωB97M-V in C-PCM": 38.2}, "energy_without_thermal_terms_by_ωB97M-V_kJ_per_mol": -40.4, "centre": "Si3", "centre's_charge": 1.72, "centre's_neighbours": [{"atoms": "Si3–N8", "group": "NH₃, which leaves", "length_ang": 1.856, "bond_order": 0.54, "charge": -0.77, "hydrogen_bonds_accepted": 0}, {"atoms": "Si3–N2", "group": "NH(Si)", "length_ang": 1.718, "bond_order": 0.81, "charge": -1.16, "hydrogen_bonds_accepted": 0, "angle_from_the_leaving_atom": 117}, {"atoms": "Si3–N4", "group": "NH(Si)", "length_ang": 1.71, "bond_order": 0.81, "charge": -1.18, "hydrogen_bonds_accepted": 0, "angle_from_the_leaving_atom": 112}, {"atoms": "Si3–N6", "group": "NH(Si)", "length_ang": 1.777, "bond_order": 0.69, "charge": -1.19, "hydrogen_bonds_accepted": 0, "angle_from_the_leaving_atom": 97}, {"atoms": "Si3–O10", "group": "O(P)", "length_ang": 2.198, "bond_order": 0.25, "charge": -1.0, "hydrogen_bonds_accepted": 1, "angle_from_the_leaving_atom": 78}], "other_imaginary_modes_counted_as_real_per_cm": ["14i"]}], "net_reaction": {"about": "That bond's reaction with the neutral reagent, between separate molecules in the continuum with no explicit water, each at 1 mol/L but for water, which is pure. Against eight measured equilibria, ωB97M-V's net reactions are 28 kJ/mol (109%) too favourable for the four in which HF replaces a borate's OH, and 6 (47%) off on average for the rest.", "smiles": "N[Si](N[SiH3])(N[SiH3])N[SiH3] + O >> N + O[Si](N[SiH3])(N[SiH3])N[SiH3]", "free_energy_at_25_C_kJ_per_mol": {"ωB97M-V": -50.5, "PBE0-D3(BJ)": -47.7, "r²SCAN-D4": -52.7, "LC-ωPBE-D3(BJ)": -47.5, "CCSD(T)": -50.1, "ωB97M-V in C-PCM": -55.2}, "energy_without_thermal_terms_by_ωB97M-V_kJ_per_mol": -41.2}, "other_saddles_or_held_points": {"about": "These are the structures' own B3LYP-D4 energies, with no thermal terms, above the reactants' complex. None is on the paths above.", "list": [{"between": ["intermediate 4", "intermediate 3"], "is_a_saddle": true, "energy_kJ_per_mol": 6.0, "changing_bonds_ang": ["N–H 1.31", "O–H 1.20"]}, {"between": ["intermediate 1", "an adduct"], "is_a_saddle": true, "energy_kJ_per_mol": 18.6, "changing_bonds_ang": ["N–H 1.28", "O–H 1.23"]}, {"between": ["intermediate 4", "an adduct"], "is_a_saddle": true, "energy_kJ_per_mol": 36.3, "changing_bonds_ang": ["Si–O 2.58"]}, {"between": ["an adduct", "an adduct"], "is_a_saddle": true, "energy_kJ_per_mol": 46.1, "changing_bonds_ang": ["Si–O 2.74"]}]}, "starts_in_the_search": 8963, "doubts": ["Some of these results are doubtful; see the notes after them."], "series": ["Si–NH₂, with NH₂ or NHSiH₃ on the centre, in which what changes is the number of NHSiH₃ groups on the centre", "Si(NHSiH₃)₃–NH₂ with each etchant"], "structures_ang": {"the separate cluster": ["N -1.683 1.967 0.838", "Si -0.598 0.756 0.290", "N 0.693 1.296 -0.725", "Si 1.184 0.576 -2.216", "N 0.126 0.011 1.661", "Si 1.791 -0.418 1.836", "N -1.451 -0.433 -0.621", "Si -1.485 -2.130 -0.303", "H -1.323 2.717 1.427", "H -2.371 2.342 0.186", "H 1.184 2.150 -0.459", "H 2.419 1.266 -2.667", "H 1.474 -0.873 -2.068", "H 0.166 0.707 -3.294", "H -0.473 -0.176 2.466", "H 2.691 0.764 1.925", "H 2.274 -1.250 0.705", "H 1.926 -1.196 3.094", "H -2.026 -0.116 -1.403", "H -2.265 -2.776 -1.390", "H -2.129 -2.464 0.996", "H -0.123 -2.722 -0.276"], "the reactants' complex": ["Si 0.260 1.023 2.589", "N -0.366 0.753 0.995", "Si -1.475 -0.457 0.543", "N -1.038 -2.076 0.827", "Si -1.682 -3.244 1.926", "N -3.000 -0.122 1.217", "Si -3.576 1.432 1.739", "N -1.546 -0.266 -1.266", "O 3.463 -0.144 0.317", "O 0.585 2.089 -3.061", "P 1.550 1.067 -2.479", "O 2.906 1.037 -3.172", "O 0.928 -0.339 -2.372", "O 1.784 1.581 -0.944", "O 1.654 -2.085 -0.513", "O 4.998 -0.071 -1.980", "O -1.814 2.464 -2.003", "H 1.673 0.585 2.712", "H -0.571 0.240 3.535", "H 0.199 2.461 2.956", "H 0.213 1.155 0.245", "H -0.125 -2.317 0.412", "H -3.162 -3.139 1.948", "H -1.197 -3.071 3.323", "H -1.282 -4.597 1.468", "H -3.696 -0.869 1.225", "H -5.008 1.277 2.090", "H -3.438 2.457 0.674", "H -2.834 1.923 2.927", "H -2.189 -0.934 -1.705", "H -0.591 -0.380 -1.728", "H 4.125 -0.160 -0.415", "H 2.893 -0.928 0.140", "H -1.847 0.698 -1.535", "H 1.415 -1.465 -1.263", "H 2.043 -2.865 -0.934", "H 4.230 0.363 -2.457", "H 5.707 0.588 -1.983", "H 2.411 0.994 -0.438", "H -0.888 2.374 -2.378", "H -1.711 2.968 -1.183"], "saddle 1": ["Si 0.892 -0.140 2.665", "N 0.166 0.530 1.253", "Si -1.417 0.228 0.629", "N -1.654 -1.308 1.524", "Si -3.097 -2.095 2.020", "N -2.915 0.960 1.099", "Si -3.849 2.187 0.320", "N -1.456 -0.591 -1.063", "O 4.265 -0.332 -0.182", "O 0.413 1.879 -2.338", "P 1.618 0.913 -2.206", "O 2.592 1.065 -3.355", "O 1.138 -0.523 -1.990", "O 2.328 1.416 -0.841", "O 2.241 -2.237 -0.278", "O 4.951 -0.148 -2.867", "O -1.181 1.822 -0.520", "H 0.072 0.038 3.890", "H 2.188 0.561 2.863", "H 1.192 -1.597 2.549", "H 0.768 1.171 0.736", "H -0.866 -1.955 1.466", "H -3.876 -1.250 2.967", "H -2.746 -3.367 2.703", "H -4.032 -2.425 0.903", "H -3.361 0.570 1.928", "H -5.166 2.213 1.013", "H -4.095 1.903 -1.116", "H -3.274 3.554 0.421", "H -1.818 -1.546 -1.015", "H -0.479 -0.639 -1.462", "H 4.613 -0.365 -1.105", "H 3.649 -1.100 -0.122", "H -2.023 -0.081 -1.748", "H 1.781 -1.598 -0.891", "H 1.704 -2.255 0.528", "H 4.953 -0.995 -3.337", "H 4.084 0.282 -3.107", "H 3.064 0.812 -0.537", "H -0.405 1.844 -1.413", "H -0.962 2.602 0.013"], "intermediate 1": ["Si 0.755 -1.844 -2.609", "N 1.051 -0.992 -1.118", "Si 0.234 -1.387 0.404", "N -0.871 -2.618 -0.297", "Si -2.584 -2.584 -0.320", "N 0.967 -2.443 1.572", "Si 0.397 -4.019 1.985", "N 1.437 0.142 1.227", "O -1.084 -0.414 0.828", "O -1.939 1.460 -0.862", "P -0.675 2.402 -1.135", "O 0.297 1.533 -2.064", "O 0.028 2.674 0.181", "O -1.132 3.579 -1.937", "O -0.945 1.756 2.509", "O 0.638 5.724 -1.833", "O 2.021 4.489 0.330", "H -0.597 -1.563 -3.143", "H 1.753 -1.326 -3.584", "H 0.939 -3.316 -2.530", "H 2.014 -0.659 -1.041", "H -0.464 -3.457 -0.706", "H -3.214 -2.549 1.028", "H -3.054 -3.831 -0.987", "H -3.154 -1.441 -1.086", "H 1.745 -2.112 2.139", "H -1.010 -4.051 2.462", "H 0.512 -5.013 0.884", "H 1.257 -4.499 3.102", "H 1.201 1.055 0.817", "H 1.304 0.238 2.237", "H -1.713 0.688 -0.267", "H -1.005 0.252 1.550", "H 0.561 0.652 -1.665", "H 2.439 -0.010 1.082", "H -1.845 2.073 2.677", "H -0.650 2.227 1.687", "H 1.197 5.423 -1.086", "H -0.021 4.996 -1.920", "H 1.301 3.806 0.316", "H 1.907 4.956 1.171"], "saddle 2": ["Si 0.752 -1.810 -2.678", "N 1.014 -1.074 -1.117", "Si 0.108 -1.540 0.307", "N -0.999 -2.724 -0.363", "Si -2.719 -2.660 -0.363", "N 0.907 -2.456 1.522", "Si 0.393 -4.008 2.086", "N 1.611 0.279 1.260", "O -1.066 -0.453 0.771", "O -1.892 1.443 -0.915", "P -0.642 2.421 -1.122", "O 0.430 1.552 -1.937", "O -0.059 2.779 0.231", "O -1.070 3.549 -2.005", "O -0.881 1.623 2.502", "O 0.658 5.728 -1.870", "O 1.959 4.565 0.387", "H -0.589 -1.464 -3.200", "H 1.782 -1.248 -3.589", "H 0.895 -3.289 -2.684", "H 1.987 -0.811 -0.951", "H -0.606 -3.567 -0.779", "H -3.307 -2.599 1.002", "H -3.214 -3.900 -1.016", "H -3.259 -1.500 -1.120", "H 1.693 -2.043 2.017", "H -1.005 -4.016 2.591", "H 0.492 -5.071 1.051", "H 1.294 -4.377 3.209", "H 1.330 1.173 0.849", "H 1.527 0.386 2.273", "H -1.679 0.677 -0.310", "H -0.920 0.189 1.510", "H 0.626 0.650 -1.552", "H 2.606 0.153 1.063", "H -1.787 1.892 2.714", "H -0.630 2.158 1.702", "H 1.187 5.454 -1.091", "H 0.014 4.989 -1.969", "H 1.230 3.890 0.375", "H 1.828 5.060 1.209"], "the products' complex": ["Si 1.587 1.791 2.241", "N -0.120 1.435 2.155", "Si -0.724 -0.192 2.036", "N 0.395 -0.981 1.006", "Si 1.054 -2.560 1.185", "N -0.826 -1.024 3.532", "Si -2.124 -2.003 4.121", "N 0.799 2.076 -4.526", "O -2.000 -2.143 -1.699", "O 0.288 0.612 -1.486", "P -1.030 1.400 -1.508", "O -2.209 0.528 -1.068", "O -0.871 2.584 -0.401", "O -1.274 2.131 -2.817", "O -2.265 -0.168 1.474", "O 0.619 -1.717 -2.756", "O 2.582 1.612 -2.360", "H 1.728 3.178 2.751", "H 2.212 1.700 0.902", "H 2.316 0.872 3.153", "H -0.704 2.068 2.708", "H 0.517 -0.530 0.088", "H 1.872 -2.853 -0.021", "H 0.019 -3.622 1.311", "H 1.925 -2.668 2.385", "H -0.628 2.229 0.492", "H -3.318 -1.211 4.519", "H -1.635 -2.736 5.316", "H -2.567 -2.982 3.096", "H -0.066 2.116 -3.898", "H -0.031 -0.924 4.164", "H 1.623 1.920 -3.906", "H -2.108 -1.189 -1.465", "H -1.101 -2.170 -2.088", "H 3.202 0.869 -2.410", "H -2.332 0.092 0.507", "H 1.300 -2.187 -2.253", "H 0.717 1.301 -5.192", "H 0.517 -0.839 -2.293", "H 1.751 1.232 -1.953", "H 0.910 2.952 -5.045"], "saddle 3": ["Si 0.449 0.302 3.093", "N 0.139 0.020 1.412", "Si -1.369 -0.368 0.676", "N -1.247 -0.898 -0.940", "Si -2.511 -1.130 -2.083", "N -2.886 0.173 1.260", "Si -3.851 1.570 0.898", "N -1.524 -2.105 1.501", "O 4.171 -0.052 0.290", "O 0.319 1.859 -2.205", "P 1.612 1.076 -1.988", "O 2.757 1.519 -2.891", "O 1.398 -0.440 -2.017", "O 2.021 1.466 -0.448", "O 2.081 -1.909 0.111", "O 5.044 0.270 -2.322", "O -1.300 1.753 -0.181", "H -0.349 -0.669 3.884", "H 0.079 1.673 3.537", "H 1.894 0.108 3.369", "H 0.734 0.607 0.809", "H -0.304 -0.790 -1.356", "H -3.699 -1.697 -1.396", "H -2.053 -2.075 -3.134", "H -2.947 0.117 -2.770", "H -3.369 -0.478 1.879", "H -5.135 1.340 1.613", "H -4.161 1.720 -0.544", "H -3.285 2.843 1.406", "H -1.603 -2.101 2.525", "H -0.700 -2.672 1.274", "H 4.567 -0.040 -0.614", "H 3.568 -0.831 0.294", "H -2.337 -2.623 1.150", "H 1.846 -1.413 -0.723", "H 1.486 -1.496 0.766", "H 4.192 0.724 -2.593", "H 5.073 -0.546 -2.843", "H 2.834 0.986 -0.139", "H -0.692 1.796 -0.997", "H -0.940 2.410 0.434"], "intermediate 2": ["Si 1.684 -1.531 2.680", "N 0.759 -0.477 1.652", "Si -0.807 -0.606 0.876", "N -0.794 -1.030 -0.810", "Si -2.085 -1.652 -1.765", "N -2.310 -0.332 1.682", "Si -3.358 1.042 1.569", "N -0.936 -2.553 1.364", "O 0.115 0.613 -3.901", "O 0.745 1.720 -1.472", "P 2.243 1.660 -1.085", "O 3.158 1.901 -2.268", "O 2.531 0.102 -0.672", "O 2.533 2.522 0.135", "O 2.890 0.405 -4.462", "O 0.587 2.987 1.872", "O -0.762 1.235 0.445", "H 2.028 -2.780 1.955", "H 0.957 -1.927 3.917", "H 2.921 -0.811 3.058", "H 1.007 0.495 1.848", "H -0.133 -0.475 -1.359", "H -2.868 -2.599 -0.930", "H -1.554 -2.374 -2.948", "H -3.029 -0.614 -2.265", "H -2.703 -1.097 2.229", "H -4.600 0.678 2.302", "H -3.729 1.377 0.172", "H -2.805 2.268 2.200", "H -1.783 -2.954 0.949", "H -1.002 -2.760 2.367", "H 0.281 1.031 -3.021", "H 1.024 0.446 -4.229", "H -0.161 -3.108 0.987", "H 1.978 -0.191 0.087", "H 3.028 0.938 -3.627", "H 3.260 -0.468 -4.266", "H 0.898 2.745 2.757", "H 1.368 2.837 1.257", "H -0.177 1.460 -0.409", "H -0.401 1.877 1.127"], "saddle 4": ["Si 1.675 -1.519 2.691", "N 0.773 -0.468 1.640", "Si -0.792 -0.579 0.850", "N -0.778 -1.055 -0.827", "Si -2.080 -1.678 -1.765", "N -2.304 -0.329 1.655", "Si -3.341 1.052 1.546", "N -0.919 -2.546 1.361", "O 0.071 0.656 -3.878", "O 0.747 1.750 -1.426", "P 2.262 1.650 -1.054", "O 3.140 1.905 -2.255", "O 2.510 0.082 -0.682", "O 2.568 2.481 0.178", "O 2.834 0.395 -4.446", "O 0.590 2.991 1.896", "O -0.741 1.212 0.405", "H 2.035 -2.771 1.980", "H 0.925 -1.909 3.916", "H 2.906 -0.799 3.092", "H 1.021 0.504 1.838", "H -0.125 -0.508 -1.392", "H -2.842 -2.644 -0.932", "H -1.559 -2.379 -2.966", "H -3.046 -0.647 -2.239", "H -2.702 -1.098 2.191", "H -4.584 0.700 2.283", "H -3.718 1.393 0.151", "H -2.777 2.274 2.174", "H -1.762 -2.952 0.942", "H -0.993 -2.747 2.364", "H 0.241 1.070 -3.001", "H 0.978 0.473 -4.204", "H -0.141 -3.100 0.993", "H 1.976 -0.210 0.093", "H 2.990 0.931 -3.618", "H 3.187 -0.484 -4.246", "H 0.885 2.746 2.786", "H 1.376 2.827 1.298", "H -0.068 1.480 -0.491", "H -0.418 1.849 1.099"], "intermediate 3": ["Si -2.609 1.471 1.168", "N -1.227 0.645 0.577", "Si -0.875 -0.544 -0.629", "N -0.646 -0.009 -2.293", "Si 0.537 -0.706 -3.360", "N -0.938 -2.243 -0.271", "Si 0.347 -3.196 0.371", "N -2.906 -0.676 -1.059", "O 0.606 2.601 -1.906", "O 1.534 1.158 1.381", "P 2.073 0.254 0.278", "O 2.642 1.176 -0.903", "O 0.889 -0.565 -0.343", "O 3.195 -0.662 0.675", "O 0.672 -0.062 3.637", "O 3.185 -1.408 3.327", "O 0.487 3.565 0.706", "H -3.671 0.537 1.639", "H -3.259 2.336 0.143", "H -2.193 2.324 2.307", "H -0.369 0.958 1.042", "H -1.496 0.239 -2.800", "H 1.841 -0.005 -3.322", "H 0.000 -0.591 -4.742", "H 0.790 -2.141 -3.077", "H -1.822 -2.739 -0.363", "H -0.227 -4.551 0.612", "H 1.505 -3.373 -0.541", "H 0.864 -2.705 1.673", "H -3.480 -0.986 -0.268", "H -3.047 -1.372 -1.798", "H 0.388 3.000 -1.032", "H 0.031 1.806 -2.003", "H 1.945 1.756 -1.327", "H -3.330 0.188 -1.411", "H -0.034 -0.661 3.351", "H 0.950 0.405 2.806", "H 3.238 -1.170 2.370", "H 2.319 -1.033 3.590", "H 0.926 2.727 1.005", "H 1.166 4.251 0.787"], "intermediate 4": ["Si 2.764 -0.820 -2.007", "N 1.149 -0.776 -1.387", "Si 0.469 -0.281 0.124", "N 0.920 -1.074 1.605", "Si 0.117 -0.959 3.130", "N -1.045 -1.570 -0.174", "Si -0.695 -3.297 0.133", "N 1.864 1.106 0.325", "O -3.517 -0.550 1.085", "O -0.671 0.891 0.389", "P -1.494 2.064 -0.363", "O -2.965 1.754 -0.114", "O -1.026 3.365 0.275", "O -1.113 1.961 -1.848", "O 0.753 3.093 2.255", "O -1.747 -0.458 -2.841", "O 1.428 2.769 -2.152", "H 2.903 -2.025 -2.860", "H 3.737 -0.885 -0.889", "H 3.118 0.368 -2.832", "H 0.513 -1.284 -2.001", "H 1.924 -1.245 1.695", "H 0.663 -1.994 4.043", "H -1.336 -1.177 2.940", "H 0.282 0.365 3.797", "H -1.389 -1.401 -1.138", "H -0.918 -3.571 1.565", "H 0.689 -3.606 -0.273", "H -1.639 -4.104 -0.678", "H 0.056 3.200 1.546", "H -1.848 -1.267 0.410", "H -3.331 -0.426 2.027", "H -3.319 0.337 0.664", "H 1.819 2.260 -2.878", "H 0.478 2.467 -2.106", "H -2.701 -0.459 -3.008", "H 1.891 1.731 -0.499", "H 1.615 1.712 1.124", "H -1.543 0.465 -2.519", "H 0.330 2.554 2.940", "H 2.815 0.770 0.495"], "saddle 5": ["Si -2.397 -2.446 0.069", "N -1.651 -1.446 1.267", "Si -0.240 -0.472 1.155", "N 1.280 -1.050 0.627", "Si 2.699 -1.137 1.598", "N 0.092 -0.260 2.887", "Si 0.626 0.983 3.946", "N -0.493 1.321 0.748", "O -2.991 1.191 -0.820", "O -0.843 -0.580 -0.956", "P -0.167 -0.607 -2.342", "O -1.157 -1.475 -3.300", "O -0.141 0.761 -3.003", "O 1.183 -1.300 -2.295", "O -2.103 2.566 -3.071", "O 3.331 0.309 -1.929", "O 1.366 2.238 -1.247", "H -1.455 -3.274 -0.726", "H -3.330 -1.761 -0.857", "H -3.235 -3.403 0.851", "H -1.968 -1.615 2.220", "H 1.395 -1.279 -0.365", "H 3.113 0.173 2.167", "H 3.797 -1.601 0.706", "H 2.601 -2.094 2.731", "H -0.065 -1.138 3.389", "H -0.381 1.308 4.995", "H 0.869 2.212 3.147", "H 1.883 0.632 4.660", "H -0.441 1.948 1.556", "H -1.415 1.475 0.300", "H -2.394 0.426 -0.976", "H -2.794 1.783 -1.580", "H -1.229 -2.404 -3.025", "H 0.800 1.834 -1.951", "H -1.682 3.416 -2.877", "H -1.358 1.902 -3.073", "H 2.575 -0.319 -2.078", "H 3.924 -0.154 -1.318", "H 0.224 1.655 0.063", "H 2.173 1.682 -1.292"]}, "notes_on_the_results": {"doubts": ["A side branch leads to intermediate 3 and intermediate 4, with another of the molecules bound to the centre. By our calculation of a like case, in which that molecule is the etchant, breaking the named bond from there, or one like it, is easier than returning to the path. That rival reaction may well be the main one, and the barrier leaves its branch out."]}, "run_times": ["search by a learned potential (OrbMol-v2) plus a model of solvation (41 atoms): 872 s on 32 vCPUs (AMD EPYC).", "convergence of saddles, with the descents to their ends, by B3LYP-D4 in C-PCM water, in PySCF, 9 runs (41 atoms): 1,049 to 2,521 s each on 16 vCPUs (AMD EPYC, Intel Xeon).", "relaxation of the lowest candidates by B3LYP-D4 in C-PCM water, in PySCF, 7 runs (41 atoms): 165 to 1,998 s each on 16 vCPUs (AMD EPYC).", "vibrations by B3LYP-D4 in C-PCM water, in PySCF, 22 runs (41 atoms): 1,279 to 2,528 s each on 32 vCPUs (AMD EPYC, Intel Xeon).", "def2-TZVPD single points in PySCF, in four functionals in SMD water, and in ωB97M-V also in C-PCM and a vacuum, 13 runs (41 atoms): 851 to 1,187 s each on 16 vCPUs (AMD EPYC, Intel Xeon).", "search by a learned potential (OrbMol-v2) plus a model of solvation, 4 runs (19 to 22 atoms): 337 to 856 s each on 16 vCPUs (AMD EPYC).", "relaxation of the lowest candidates by B3LYP-D4 in C-PCM water, in PySCF, 3 runs (19 to 22 atoms): 188 to 413 s each on 8 vCPUs (AMD EPYC).", "vibrations by B3LYP-D4 in C-PCM water, in PySCF, 3 runs (19 to 22 atoms): 264 to 590 s each on 16 vCPUs (AMD EPYC).", "search by a learned potential (OrbMol-v2) plus a model of solvation, 2 runs (3 to 4 atoms): 10 to 14 s each on 4 vCPUs (AMD EPYC).", "relaxation of the lowest candidates by B3LYP-D4 in C-PCM water, in PySCF, 2 runs (3 to 4 atoms): 17 to 19 s each on 4 vCPUs (AMD EPYC, Intel Xeon).", "vibrations by B3LYP-D4 in C-PCM water, in PySCF, 2 runs (3 to 4 atoms): 7 to 12 s each on 4 vCPUs (AMD EPYC).", "def2-TZVPD single points in PySCF, in four functionals in SMD water, and in ωB97M-V also in C-PCM and a vacuum, 5 runs (3 to 22 atoms): 14 to 417 s each on 4 vCPUs (AMD EPYC)."]}